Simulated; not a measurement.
{"formula": "Sr2MnSbO6", "space_group": "I4/m", "property": "infrared spectrum", "method": {"name": "r²SCAN+U (U = 1.7 eV on Mn), from the harmonic vibrations at Γ and the Born charges, with those charges from Berry phases, and with the electronic permittivity in HSE06", "program": "dft", "known_error": "In our tests of r²SCAN on 200 measured infrared and Raman lines of 41 crystals, half of the frequencies were within 1.6% and nine in ten within 7%, soft ones worst, but no intensity was compared with a measurement; none of those tests was on a magnet."}, "notes": ["In our tests HSE06's electronic permittivity was 5% below the measured one in MnO, and 7 to 25% below PBEsol+U's in four oxides.", "By symmetry, the optical modes are 3Ag + 3Bg + 3Eg, seen in Raman spectra alone; 4Au + 5Eu, seen in infrared spectra alone; and Bu, seen in neither.", "Only a few kinds of bond are examined in naming a mode's motion, so it may also stretch others.", "The lines are at their harmonic, transverse frequencies. Stability away from Γ wasn't calculated. Intensities are areas, averaged over directions and for a mole of the formula as it's written. A relative one has the largest as 100, and is null where symmetry forbids the line. Brackets give the direction of the field that is absorbed. Only the main shares of the kinetic energy are given.", "The values leave out spin–orbit coupling.", "The remaining notes are on the crystal's structure and ground state.", "In our tests on oxides, the gap in r²SCAN with a U missed measured ones by 0.5 eV on average, and was about as often too wide as too narrow.", "r²SCAN+U can choose the wrong magnetic order, or give one to a crystal that really has none."], "structure": {"cell": {"a": 5.459, "c": 8.385}, "sites": [["Sr", "4d", 0, 0.5, 0.25], ["Mn", "2a", 0, 0, 0], ["Sb", "2b", 0, 0, 0.5], ["O", "4e", 0, 0, 0.2665], ["O", "8h", 0.1999, 0.2915, 0]], "relaxed_in": "r²SCAN+U (U = 1.7 eV on Mn)", "starting_structure": "a calculated one from the Materials Project"}, "values": {"infrared_active_lines": 9, "strongest_line_cm-1": 633, "its_intensity_km_per_mol": 3013, "total_intensity_km_per_mol": 8667, "highest_polar_longitudinal_frequency_cm-1": 778, "lines": [{"frequency_cm-1": 88, "symmetry": "Eg", "relative_intensity": null, "raman_active": true, "kinetic_energy": "O 100%"}, {"frequency_cm-1": 140, "symmetry": "Bg", "relative_intensity": null, "raman_active": true, "kinetic_energy": "Sr 100%"}, {"frequency_cm-1": 146, "symmetry": "Eg", "relative_intensity": null, "raman_active": true, "kinetic_energy": "Sr 99%"}, {"frequency_cm-1": 148, "symmetry": "Eu (⊥ c)", "relative_intensity": 16, "raman_active": false, "kinetic_energy": "Sr 61%, Sb 18%"}, {"frequency_cm-1": 165, "symmetry": "Au (∥ c)", "relative_intensity": 13, "raman_active": false, "kinetic_energy": "Sr 60%, O 19%, Sb 17%"}, {"frequency_cm-1": 218, "symmetry": "Ag", "relative_intensity": null, "raman_active": true, "kinetic_energy": "O 100%"}, {"frequency_cm-1": 225, "symmetry": "Au (∥ c)", "relative_intensity": 15, "raman_active": false, "kinetic_energy": "Mn 83%", "motion": "stretches Mn–O"}, {"frequency_cm-1": 265, "symmetry": "Eu (⊥ c)", "relative_intensity": 14, "raman_active": false, "kinetic_energy": "O 90%"}, {"frequency_cm-1": 270, "symmetry": "Bu", "relative_intensity": null, "raman_active": false, "kinetic_energy": "O 100%"}, {"frequency_cm-1": 300, "symmetry": "Eu (⊥ c)", "relative_intensity": 79, "raman_active": false, "kinetic_energy": "O 60%, Sb 31%"}, {"frequency_cm-1": 324, "symmetry": "Au (∥ c)", "relative_intensity": 19, "raman_active": false, "kinetic_energy": "O 58%, Sb 41%"}, {"frequency_cm-1": 371, "symmetry": "Eu (⊥ c)", "relative_intensity": 12, "raman_active": false, "kinetic_energy": "Mn 58%, Sb 22%, O 21%"}, {"frequency_cm-1": 386, "symmetry": "Eg", "relative_intensity": null, "raman_active": true, "kinetic_energy": "O 100%"}, {"frequency_cm-1": 424, "symmetry": "Bg", "relative_intensity": null, "raman_active": true, "kinetic_energy": "O 100%"}, {"frequency_cm-1": 525, "symmetry": "Bg", "relative_intensity": null, "raman_active": true, "kinetic_energy": "O 100%", "motion": "stretches Sb–O and Mn–O"}, {"frequency_cm-1": 538, "symmetry": "Ag", "relative_intensity": null, "raman_active": true, "kinetic_energy": "O 100%", "motion": "stretches Sb–O and Mn–O"}, {"frequency_cm-1": 633, "symmetry": "Au (∥ c)", "relative_intensity": 20, "raman_active": false, "kinetic_energy": "O 89%", "motion": "stretches Sb–O"}, {"frequency_cm-1": 633, "symmetry": "Eu (⊥ c)", "relative_intensity": 100, "raman_active": false, "kinetic_energy": "O 93%", "motion": "stretches Mn–O and Sb–O"}, {"frequency_cm-1": 756, "symmetry": "Ag", "relative_intensity": null, "raman_active": true, "kinetic_energy": "O 100%", "motion": "stretches Sb–O and Mn–O"}]}, "ground_state": {"method": "r²SCAN+U", "program": "dft", "energy_above_hull_meV_per_atom": 0, "magnetic_order": "ferromagnetic"}, "notes_on_the_results": {"notes": ["The Born charges, as means over directions and each element's atoms, are 2.53 for Sr, 3.61 for Mn, 5.29 for Sb and −2.33 for O. A line's dipole needn't follow from the mean Born charges, since their principal values run from 2.78 to 4.03 for Mn, from 4.07 to 5.90 for Sb and from −3.89 to −1.59 for O.", "The remaining notes are on the crystal's structure and ground state.", "The gap depends on the magnetic order: on the k-points of the final runs in r²SCAN+U, an order with opposed spins at +8.4 meV per Mn has a gap about 0.5 eV wider than the given order's."]}, "run_times": {"this_property": ["r²SCAN+U finite-difference Γ-point phonons with their ground state (10 atoms, 5×5×5 k-mesh, spin-polarised): 1.9 min on 16 vCPUs (Intel Xeon).", "r²SCAN+U single point with Berry-phase polarisation, 10 runs (10 atoms, 6×6×6 k-mesh, spin-polarised): 23 to 57 s each on 4 vCPUs (Intel Xeon), summing to 5.8 min.", "r²SCAN+U single point with Berry-phase polarisation, 4 runs (10 atoms, 6×6×6 k-mesh, spin-polarised): 10 to 42 s each on 16 vCPUs, summing to 2.1 min.", "HSE06 single point (10 atoms, 4×4×4 k-mesh, spin-polarised): 44 s on 16 vCPUs (Intel Xeon).", "HSE06 DFPT permittivity and Born charges with their ground state (10 atoms, 4×4×4 k-mesh, further k-points of its own for the field's response, spin-polarised): 7.1 min on 16 vCPUs (Intel Xeon).", "Together these used 3.5 vCPU-hours."]}}